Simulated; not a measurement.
{"formula": "Cs2Sb", "space_group": "Pnma", "property": "an insulator's quasiparticle gap, as photoemission measures it", "method": {"name": "G₀W₀, starting from the crystal as relaxed in r²SCAN+rVV10", "program": "dft", "settings": {"start": "r²SCAN"}, "as_run": ["G₀W₀ from r²SCAN, by the DFT code, on the structure that r²SCAN+rVV10 relaxed in the DFT code, with the screening's full dependence on frequency and without spin–orbit coupling or phonons."], "by_quantity": ["band gap, least direct gap: G₀W₀ from r²SCAN"], "in_general": "One step of many-body perturbation theory corrects a starting functional's band edges for screened exchange and correlation. Excitons, phonons and spin–orbit coupling, which usually lower absorption edges, are left out. Started from r²SCAN it averaged 0.1 eV above 24 simple solids' measured gaps, and started from HSE06 0.3, scattering by 0.2. From r²SCAN, shallow filled d levels left gaps too narrow, by 1.4 eV in CuCl and 0.5 in ZnO, probably partly because our basis is incomplete. The DFT code calculates the quasiparticle levels. Our own scripts extrapolate them in plane waves and k-points, interpolate the corrections onto the crystal's denser bands, and for heavy atoms may estimate spin–orbit coupling from its effect in r²SCAN."}, "notes": ["G₀W₀ from r²SCAN, by the DFT code, on the structure that r²SCAN+rVV10 relaxed in the DFT code, with the screening's full dependence on frequency and without spin–orbit coupling or phonons."], "values": {"band_gap_by_G₀W₀_from_r²SCAN_in_eV": 1.21, "least_direct_gap_by_G₀W₀_from_r²SCAN_in_eV": 1.32, "excess_of_the_least_direct_gap_over_the_band_gap_by_G₀W₀_from_r²SCAN_in_eV": 0.1}, "structure": {"cell": {"a": 16.051, "b": 6.346, "c": 11.129}, "sites": [["Cs", "4c", 0.0048, 0.25, 0.1727], ["Cs", "4c", 0.207, 0.25, 0.9123], ["Cs", "4c", 0.255, 0.25, 0.245], ["Cs", "4c", 0.4416, 0.25, 0.918], ["Sb", "4c", 0.1665, 0.25, 0.569], ["Sb", "4c", 0.347, 0.25, 0.5959]], "relaxed_in": "r²SCAN+rVV10", "starting_structure": "a measured one from the Crystallography Open Database"}, "notes_on_the_results": {"notes": ["Band gap by G₀W₀: 1.21 eV, indirect, from a point near k = (0.37, 0.26, 0) to Γ. At their nearest, the two edges' k-points lie 0.30 Å⁻¹ apart. The least direct gap is 1.32 eV, at Γ. Here k is in the reciprocal axes of the conventional cell.", "In r²SCAN without rVV10, G₀W₀'s two edge states lie 0.64 eV apart. With bare exact exchange in place of r²SCAN's exchange and correlation they would lie 5.2 eV apart, so screening takes back 4.0 eV. The quasiparticles' weights Z are 0.73 at the top and 0.76 at the bottom.", "Convergence: 8 k-points, with the screening and the empty bands cut off at 100 eV, give an unconverged 1.17 eV. Extrapolating the mesh, from 4 and 8 points, changes that by 0.00 eV. Extrapolating the basis, by runs with harder PAW files and cutoffs of up to 260 eV on a coarser mesh, and by a remainder that is fitted to higher cutoffs in small cells, changes it by +0.04 eV. The numerical error is about ±0.05 eV, mostly from the basis.", "Spin–orbit coupling narrows r²SCAN's gap by 0.07 eV, and with its effect on each edge G₀W₀ would give about 1.15 eV."], "on_the_method": {"caveats": ["The numerical error is about ±0.05 eV, mostly from the basis."], "uncertainty_of_the_calculation": {"band gap": "0.05 eV"}}}, "run_times": {"this_calculation": ["G₀W₀@r²SCAN quasiparticle energies with their ground state, 3 runs (24 atoms): from 51 s (2 k-points, 2,706 bands, 100 eV screening cutoff) to 2.4 min (2 k-points, 2,926 bands, 105 eV screening cutoff) on 16 vCPUs (AMD EPYC), summing to 4.8 min.", "G₀W₀@r²SCAN quasiparticle energies with their ground state, 3 runs (24 atoms): from 1.9 min (8 k-points, 2,706 bands, 100 eV screening cutoff) to 24 min (2 k-points, 10,948 bands, 260 eV screening cutoff) on 60 vCPUs, summing to 33 min.", "r²SCAN+rVV10 single point with band energies, 2 runs (24 atoms, 24 k-points, bands at 2 k-points): 29 to 31 s each on 16 vCPUs (Intel Xeon).", "r²SCAN single point (24 atoms, 8 k-points): 16 s on 4 vCPUs (AMD EPYC).", "r²SCAN single point (24 atoms, 36 k-points): 10 s on 16 vCPUs (AMD EPYC).", "r²SCAN single point with band energies, 4 runs (24 atoms, 24 k-points): from 10 s (bands at 2 k-points) to 26 s (bands at 55 k-points) on 16 vCPUs (AMD EPYC), summing to 61 s.", "r²SCAN+SOC single point with band energies (24 atoms, 16 k-points, with a search for the band edges over many further k-points): 84 s on 16 vCPUs (AMD EPYC).", "Together these used 35 vCPU-hours."]}}